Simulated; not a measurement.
{"formula": "CaHAsO4·H2O", "space_group": "Pbcn", "property": "point defect", "of": {"defect": "O vacancy", "site_is_one_of": [["O", "8d", 0.0438, 0.303, 0.577], ["O", "8d", 0.0448, 0.3677, 0.364], ["O", "8d", 0.1074, 0.0051, 0.6595], ["O", "8d", 0.2037, 0.0626, 0.465], ["O", "8d", 0.2181, 0.3533, 0.7943]]}, "method": {"name": "DD-RSH-CAM supercell at one k-point, with the atoms held where r²SCAN+rVV10 left them after a search in PBEsol, and corrected for its size", "program": "VASP 6.6.1, with our DFT code for the band gap and the permittivities, and pydefect 0.10.1 for the correction", "known_error": "Seven anion vacancies' levels were 0.2 eV from measured ones on average."}, "notes": ["Only the nearest neighbours are listed, so longer bonds may be left out.", "In our tests on nine oxides of Zn, Cd or main-group metals, DD-RSH-CAM's gap was always wider than the measured one, by 0.7 eV on average. So this gap may be too wide, and levels may lie nearer one edge or both than is given.", "The remaining notes are on the crystal's structure and ground state.", "The gap in r²SCAN+rVV10 is typically 20 to 30% too narrow, by our tests."], "caution": "Some of these results are doubtful; see the notes after them.", "values": {"host_band_gap_eV": 9.02, "stable_charges": [2, 0], "further_charges_may_be_stable": true, "transition_levels": [{"charges": "+2/0", "above_valence_band_eV": 5.19, "below_conduction_band_eV": 3.83}]}, "structure": {"cell": {"a": 6.877, "b": 7.885, "c": 15.766}, "sites": [["Ca", "8d", 0.1238, 0.1844, 0.0459], ["H", "8d", 0.0841, 0.1254, 0.6498], ["H", "8d", 0.172, 0.0126, 0.2137], ["H", "8d", 0.1857, 0.236, 0.3118], ["As", "8d", 0.1258, 0.4393, 0.8875], ["O", "8d", 0.0438, 0.303, 0.577], ["O", "8d", 0.0448, 0.3677, 0.364], ["O", "8d", 0.1074, 0.0051, 0.6595], ["O", "8d", 0.2037, 0.0626, 0.465], ["O", "8d", 0.2181, 0.3533, 0.7943]], "relaxed_in": "r²SCAN+rVV10", "starting_structure": "a measured one from the Crystallography Open Database"}, "ground_state": {"method": "r²SCAN+rVV10", "program": "our DFT code", "energy_above_hull_meV_per_atom": 5, "magnetic_order": "none"}, "notes_on_the_results": {"notes": ["Charges from +2 to 0 were calculated, in a supercell of 160 atoms whose images lie 10.5 Å apart. There, at one mean-value k-point, away from Γ, VASP relaxed ten defect structures with PBEsol, and then, with r²SCAN+rVV10, the best at each charge that the defect held. A relaxation stops, often at its first step in the second functional, once it is predicted to gain under 4 meV more in the first or 8 meV in the second, and that gain is counted. One that runs out of steps may have up to 50 meV left. The size correction (after Kumagai and Oba) uses a static permittivity of 6.5 to 8.1 by axis. Of the five sites that O has, only three were calculated.", "VASP then ran DD-RSH-CAM on three of the defect's structures and on the perfect cell, with the atoms held. Those are the states that were stable in r²SCAN or might become so, and the hybrid hasn't tested any other charge. The valence-band top is the perfect cell's highest level, moved by r²SCAN's step from its k-point to the true top, and the gap of 9.0 eV is DD-RSH-CAM's by our DFT code. DD-RSH-CAM's share of exact exchange falls from 100% at short range to 37% at long range, which is the inverse of the crystal's electronic permittivity, and is half way between at 0.3 Å.", "As the Fermi level rises through the gap, the defect's charge goes from +2 to 0. (+2/0) lies 5.19 eV above the valence-band top and 3.83 eV below the conduction-band bottom. It takes more than one electron at once (negative U), and there the charge +1 lies 1.50 eV higher. No negative state was found to be stable in the gap.", "Counting from the valence-band top, the study from r²SCAN+rVV10's energies, in HSE06's gap of 6.3 eV, has (+2/0) at 3.23 eV. That puts (+2/0) 3.04 eV below HSE06's conduction-band bottom.", "At a charge of +2, one H atom nearby moves 1.5 Å away from the site, and then has 1 O at 0.99 Å, while one other H atom moves 1.5 Å away from the site. At a charge of 0, its 2 nearest H (at first 0.97 Å away) move about 0.55 Å inwards.", "At a charge of +2, DD-RSH-CAM leaves a force of 1.6 eV/Å, net of any in the perfect cell, on an atom, so that state might gain up to some tenths of an eV by relaxing.", "It didn't settle on every site, so a lower one may have been missed. No run was made at a negative charge, since the search stops where PBEsol shows no level of the defect's own for more electrons, so such a state isn't ruled out."]}, "run_times": {"this_property": ["Our DFT code, r²SCAN DFPT permittivity and Born charges with their ground state (80 atoms, 12 k-points, further k-points of its own for the field's response): 27 s on 16 vCPUs (AMD EPYC).", "Our DFT code, RPA@r²SCAN dielectric matrix at one q-point with its ground state (80 atoms, 2 k-points, 3,566 empty bands, 100 eV screening cutoff): 5.1 min on 16 vCPUs (AMD EPYC).", "Our DFT code, DD-RSH-CAM single point (80 atoms, 8 k-points): 8.7 min on 32 vCPUs (Intel Xeon).", "Our DFT code, DD-RSH-CAM's screened stand-in single point with band energies (80 atoms, 8 k-points, bands at 1 k-point): 4.9 min on 32 vCPUs (Intel Xeon).", "Our DFT code, r²SCAN single point, 2 runs (80 atoms): 17 s (12 k-points) and 28 s (48 k-points) on 16 vCPUs (AMD EPYC).", "Our DFT code, r²SCAN single point with band energies, 3 runs (80 atoms): from 13 s (30 k-points, bands at 4 k-points) to 34 s (12 k-points, bands at 22 k-points) on 16 vCPUs (AMD EPYC), summing to 66 s.", "Our DFT code, HSE06 single point with band energies (80 atoms, 8 k-points, bands at 1 k-point): 3.0 min on 32 vCPUs (AMD EPYC).", "Our DFT code, r²SCAN DFPT Γ-point phonons, permittivity and Born charges with their ground state (80 atoms, 12 k-points, further k-points of its own for the field's response): 3.4 min on 16 vCPUs (AMD EPYC).", "pydefect, finite-size charge corrections, 9 runs: 2 to 4 s each on 4 vCPUs, summing to 21 s.", "Its runs, timed or not, include those on the perfect crystal, and the semilocal search for the defect's structures."]}}